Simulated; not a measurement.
{"series": "Ir in the voids of amorphous equal alloys of Zr", "what_changes": "the other metal", "about": "These values are gathered from the members' own records, and the series may have further members that aren't given here. A pair of members is compared in the methods that have both. The methods disagree on it if two put it in opposite orders, each by more than any stated margin, and it's otherwise too close to tell if one is within that margin. Signs are counted likewise. A percentage is null where the mean size is within the margin. Agreement between methods doesn't show that they're right.", "quantities": [{"quantity": "the mean solution energy of an extra atom that was put into a void, against its element, in eV", "methods_and_checks": ["Plane-wave PAW DFT, on paths that a learned potential proposed, in cells of 100 to 120 atoms that learned potentials quenched. The other methods are single points on them, and PBEsol's and RPBE's are scaled to their own volumes. This missed its check. In 16 scored cases in glasses of metals alone, the main method's mean barrier was on average 48% from the measured activation energy of diffusion (Hahn et al., 1987; Dörner and Mehrer, 1991; Sharma et al., 1994; Faupel et al., 2003; Rigoni et al., 2024), and too low in all, where our mark was 20%. So these single hops' barriers and rates shouldn't be taken for those of long-range diffusion. Changes between guests in one glass were off by a mean of 0.18 eV, or 65% of their measured size, and 8 of the 8 over 0.3 eV had the right sign. Ag's mean barrier in CuZr was 32% over a doubtful measurement that we had set aside beforehand. No solution energy was checked. Sites differ, so in nitrides and carbides a case's mean solution energy has a standard error of about 0.24 eV (34% of its typical size), and its mean barrier one of 0.23 eV (18%). In other hosts those are 0.16 eV (26%) and 0.18 eV (16%)."], "members": [{"member": "amorphous Co₅₀Zr₅₀"}, {"member": "amorphous Ni₅₀Zr₅₀", "note": "In 3 of 6 places it took a host atom's site.", "r²SCAN": -1.26, "PBEsol": -1.04, "RPBE": -1.1}, {"member": "amorphous Cu₅₀Zr₅₀", "note": "In 1 of 6 places it took a host atom's site. Its record has doubts on 2 of 6 places.", "r²SCAN": -1.53, "PBEsol": -1.23, "RPBE": -1.38}, {"member": "amorphous Ru₅₀Zr₅₀", "note": "In 1 of 6 places it took a host atom's site.", "r²SCAN": -0.99, "PBEsol": -0.96, "RPBE": -0.95}]}, {"quantity": "the mean barrier of the lowest single hop that was found from where it came to rest, in eV", "methods_and_checks": ["Plane-wave PAW DFT, on paths that a learned potential proposed, in cells of 100 to 120 atoms that learned potentials quenched. The other methods are single points on them, and PBEsol's and RPBE's are scaled to their own volumes. This missed its check. In 16 scored cases in glasses of metals alone, the main method's mean barrier was on average 48% from the measured activation energy of diffusion (Hahn et al., 1987; Dörner and Mehrer, 1991; Sharma et al., 1994; Faupel et al., 2003; Rigoni et al., 2024), and too low in all, where our mark was 20%. So these single hops' barriers and rates shouldn't be taken for those of long-range diffusion. Changes between guests in one glass were off by a mean of 0.18 eV, or 65% of their measured size, and 8 of the 8 over 0.3 eV had the right sign. Ag's mean barrier in CuZr was 32% over a doubtful measurement that we had set aside beforehand. No solution energy was checked. Sites differ, so in nitrides and carbides a case's mean solution energy has a standard error of about 0.24 eV (34% of its typical size), and its mean barrier one of 0.23 eV (18%). In other hosts those are 0.16 eV (26%) and 0.18 eV (16%)."], "members": [{"member": "amorphous Co₅₀Zr₅₀"}, {"member": "amorphous Ni₅₀Zr₅₀", "note": "In 3 of 6 places it took a host atom's site.", "r²SCAN": 0.93, "PBEsol": 0.97, "RPBE": 0.84}, {"member": "amorphous Cu₅₀Zr₅₀", "note": "In 1 of 6 places it took a host atom's site. Its record has doubts on 2 of 6 places.", "r²SCAN": 0.78, "PBEsol": 0.7, "RPBE": 0.67}, {"member": "amorphous Ru₅₀Zr₅₀", "note": "In 1 of 6 places it took a host atom's site.", "r²SCAN": 1.11, "PBEsol": 1.2, "RPBE": 1.07}]}, {"quantity": "the mean energy at that hop's top, against the guest's element, in eV", "methods_and_checks": ["Plane-wave PAW DFT, on paths that a learned potential proposed, in cells of 100 to 120 atoms that learned potentials quenched. The other methods are single points on them, and PBEsol's and RPBE's are scaled to their own volumes. This missed its check. In 16 scored cases in glasses of metals alone, the main method's mean barrier was on average 48% from the measured activation energy of diffusion (Hahn et al., 1987; Dörner and Mehrer, 1991; Sharma et al., 1994; Faupel et al., 2003; Rigoni et al., 2024), and too low in all, where our mark was 20%. So these single hops' barriers and rates shouldn't be taken for those of long-range diffusion. Changes between guests in one glass were off by a mean of 0.18 eV, or 65% of their measured size, and 8 of the 8 over 0.3 eV had the right sign. Ag's mean barrier in CuZr was 32% over a doubtful measurement that we had set aside beforehand. No solution energy was checked. Sites differ, so in nitrides and carbides a case's mean solution energy has a standard error of about 0.24 eV (34% of its typical size), and its mean barrier one of 0.23 eV (18%). In other hosts those are 0.16 eV (26%) and 0.18 eV (16%)."], "members": [{"member": "amorphous Co₅₀Zr₅₀"}, {"member": "amorphous Ni₅₀Zr₅₀", "note": "In 3 of 6 places it took a host atom's site.", "r²SCAN": -0.33, "PBEsol": -0.08, "RPBE": -0.26}, {"member": "amorphous Cu₅₀Zr₅₀", "note": "In 1 of 6 places it took a host atom's site. Its record has doubts on 2 of 6 places.", "r²SCAN": -0.75, "PBEsol": -0.53, "RPBE": -0.7}, {"member": "amorphous Ru₅₀Zr₅₀", "note": "In 1 of 6 places it took a host atom's site.", "r²SCAN": 0.12, "PBEsol": 0.24, "RPBE": 0.11}]}]}